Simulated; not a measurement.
{"material": "amorphous SiO₂/largely crystalline HfO₂ with an oxide layer of 75% Tl and 25% Ti", "family": "dipole layers between amorphous silica and largely crystalline hafnia", "design": {"dopant": "Tl", "codopant": "Ti", "share": 25}, "added_cations_1e14_per_cm2": {"Ti": 1.81, "Tl": 5.44}, "method": "Learned potentials made this structure. NEP89 quenched the two films, and PET-MAD relaxed them, and then, with every mass set to 25 u, melted the middle of the stack at 5000 K, held it at 3200 K for 4.5 ps, cooled it to 1400 K in 9 ps and then to 100 K, and relaxed it. r²SCAN at 500 eV (PAW, Γ point, dipole correction) then relaxed it for up to 12 steps, towards 0.12 eV/Å. Atoms tagged 0 stayed where the potentials put them, and those tagged 2 moved as one body. The undoped stacks' and crystalline oxides' values were calculated beforehand in the DFT code, with the same PAW files. A threshold shift is the vacuum step of a blank, which is the same stack with a layer of HfO₂, less this stack's.", "check_against_measurements": "This method missed its check: for six elements, differences between mean shifts were 0.32 V off, where 0.25 was allowed and predicting no change gives 0.44. That supports a large change's direction, and not its size. The other quantities are unchecked. Measured with Ti alone, in other stacks: about +0.25 V for 1 nm of its oxide (Maeng et al., Applied Physics Letters 96, 082905, 2010). No measured shift was compared for Tl.", "limits": "There is no silicon channel, gate metal or fixed charge, and the layer was put at the interface by hand. The potentials have no explicit long-range electrostatics. PET-MAD's energies favour large dipoles more than r²SCAN's do, so it probably exaggerates differences between layers. The slab's free faces can set its gap. The melt's height is fixed by an assumed volume for each oxide, which the added thickness mostly repeats.", "note": "This is one small glass. Its step scatters from glass to glass by 0.6 to 1.2 V, depending on the layer, so only the mean of many is a prediction. A state's shares are as the DFT code divides it among the atoms, and another division would give other shares.", "zero_of_the_shifts": "The blank only adds HfO₂ to HfO₂, which should shift nothing, yet its vacuum step lies 0.26 ± 0.05 V from that of the stack with no layer, for an unknown cause. So the zero of these shifts is unsure by about that much, and those from the blank were mostly more negative than the measured ones.", "threshold_shift_of_all_cells_V": {"mean": -0.962, "standard_error": 0.072, "cells": 125, "mean_from_the_stack_with_no_layer": -0.69}, "r2SCAN": {"vacuum_step_hafnia_less_silica_eV": -0.822, "slab_gap_eV": 2.824, "highest_filled_state_shares": {"O": 0.58, "Si": 0.01, "Hf": 0.03, "Tl": 0.38, "Ti": 0.0}, "lowest_empty_state_shares": {"O": 0.19, "Si": 0.0, "Hf": 0.04, "Tl": 0.01, "Ti": 0.76}, "threshold_shift_V": -1.0, "largest_force_left_eV_per_angstrom": 0.354, "dopants": {"Ti": {"effective_coordination_number": 5.18, "oxygen_bond_angstrom": 1.949, "share_of_its_oxygens_on_Si": 0.0, "share_of_its_oxygens_on_Hf": 1.0}, "Tl": {"effective_coordination_number": 2.8, "oxygen_bond_angstrom": 2.579, "share_of_its_oxygens_on_Si": 0.44, "share_of_its_oxygens_on_Hf": 0.56}}, "Si_O_Si_bridges": 46, "oxygens_on_one_Si": 4, "O_O_bonds": 0}, "structure_from_the_learned_potentials": {"cell_angstrom": [10.5, 10.5, 29.0], "elements": "O O Si O O O O O O Si Si Si Si O O Si O Si O O O Si Si O O Si O O Si O O O O Si O Si Si O O Si O O O O O O O O Si O O O Si O O O O Si Si Si Si O Si Si O O O O O Si O O Hf O O Hf O Hf Hf O O O Hf Hf O O Hf O Hf O Hf O O O Hf O Hf O O O O O Hf O O O O O O O O O O O O O O O O Hf O O Hf Hf O O O Hf O O Hf Hf O O O Hf O O Hf Hf O Hf Hf Hf Tl Tl O O O Tl Ti O O Tl Tl Tl O Ti O", "tags": "110010010100100011101110111010101001111001101001011001010110000100111010212121212121211122222212111112212222111211112111111211222211222212212122111111111111111", "positions_angstrom": [[0.316, 2.981, 12.614], [4.332, 8.598, 9.857], [0.344, 5.976, 6.178], [9.718, 9.804, 5.367], [4.848, 2.916, 10.997], [4.152, 6.838, 7.865], [7.251, 0.693, 5.251], [9.73, 4.904, 11.089], [0.529, 8.757, 7.486], [6.915, 10.242, 11.29], [0.458, 9.596, 8.858], [3.5, 6.407, 6.438], [5.699, 5.936, 11.557], [6.832, 5.11, 6.728], [0.654, 3.058, 7.91], [5.507, 4.121, 6.597], [6.808, 10.303, 9.704], [9.495, 8.891, 11.141], [8.047, 5.712, 9.122], [6.113, 8.684, 7.871], [1.518, 2.495, 10.27], [5.571, 3.705, 9.717], [8.617, 5.989, 10.617], [4.323, 5.068, 5.981], [0.171, 9.29, 12.174], [1.621, 9.837, 12.683], [5.061, 4.938, 12.647], [5.189, 3.599, 8.105], [0.375, 2.08, 9.204], [5.562, 2.706, 5.725], [7.319, 6.106, 11.612], [8.28, 10.356, 7.454], [7.414, 1.204, 11.681], [6.818, 10.139, 8.138], [4.544, 0.043, 5.335], [1.637, 2.427, 11.88], [4.43, 3.438, 12.541], [5.45, 9.889, 11.898], [9.533, 9.61, 9.705], [5.759, 1.071, 5.888], [3.595, 9.379, 7.485], [4.977, 7.323, 11.941], [7.105, 3.187, 9.874], [9.48, 6.137, 7.108], [2.803, 3.407, 12.423], [8.721, 3.647, 7.459], [3.735, 7.748, 5.476], [1.521, 8.934, 9.823], [0.486, 8.895, 5.851], [9.449, 2.137, 10.039], [9.508, 7.317, 10.793], [1.92, 6.02, 6.656], [4.563, 8.34, 8.289], [8.296, 3.326, 12.3], [1.916, 9.595, 5.407], [5.363, 5.292, 10.095], [0.292, 7.362, 5.282], [4.372, 8.745, 11.461], [8.108, 2.466, 10.932], [8.717, 0.44, 5.983], [3.476, 9.358, 5.857], [0.119, 4.393, 5.7], [10.071, 3.192, 6.694], [9.674, 4.162, 12.584], [9.642, 1.796, 5.981], [0.574, 0.648, 8.482], [2.955, 8.991, 12.197], [1.885, 0.887, 12.287], [4.765, 2.862, 14.02], [8.234, 5.179, 7.596], [8.035, 9.197, 11.816], [5.866, 0.78, 7.484], [6.626, 5.863, 22.222], [10.136, 5.281, 20.022], [4.877, 6.976, 21.931], [5.156, 3.89, 15.869], [6.624, 4.49, 23.694], [4.81, 4.265, 19.552], [1.378, 3.199, 23.322], [4.468, 3.092, 17.791], [3.128, 4.49, 23.693], [10.213, 8.214, 19.712], [8.377, 8.45, 23.318], [3.067, 1.599, 18.375], [1.379, 9.705, 21.735], [8.275, 0.34, 18.043], [8.275, 4.37, 19.585], [10.358, 0.996, 16.48], [3.125, 5.863, 22.22], [3.126, 9.74, 23.694], [10.127, 0.616, 22.218], [10.126, 4.493, 23.695], [3.127, 2.049, 23.749], [6.627, 7.299, 23.747], [1.425, 9.354, 19.758], [1.378, 4.454, 21.738], [9.979, 6.999, 18.142], [3.046, 8.29, 19.366], [4.91, 0.476, 18.22], [6.476, 2.209, 16.383], [5.194, 5.662, 18.144], [8.375, 4.454, 21.739], [8.377, 3.199, 23.322], [0.126, 8.345, 16.872], [10.127, 2.051, 23.746], [3.126, 7.299, 23.745], [4.877, 1.728, 21.932], [10.127, 7.302, 23.746], [2.766, 1.026, 16.395], [5.196, 8.081, 17.991], [6.551, 5.026, 15.536], [8.375, 9.704, 21.734], [8.126, 8.098, 18.128], [10.061, 0.349, 20.015], [6.663, 0.311, 20.076], [3.13, 0.302, 20.102], [8.376, 6.979, 21.93], [2.815, 8.29, 16.49], [6.658, 5.652, 20.129], [6.684, 1.62, 18.256], [6.574, 8.278, 20.044], [6.542, 3.141, 19.585], [1.461, 9.79, 16.269], [6.626, 0.614, 22.222], [3.572, 5.372, 16.158], [3.185, 5.627, 19.99], [10.126, 9.742, 23.688], [1.378, 8.449, 23.318], [4.876, 9.701, 21.737], [1.378, 1.731, 21.931], [8.308, 9.524, 19.598], [1.528, 4.463, 19.554], [4.878, 4.452, 21.736], [6.627, 2.049, 23.748], [6.627, 9.74, 23.693], [4.877, 8.447, 23.32], [1.531, 9.727, 14.281], [8.376, 1.73, 21.93], [3.126, 0.614, 22.222], [3.436, 6.784, 17.675], [1.376, 6.979, 21.93], [4.857, 9.437, 19.562], [10.126, 5.865, 22.222], [4.878, 3.198, 23.32], [1.778, 6.649, 9.983], [1.217, 3.11, 15.536], [1.088, 2.736, 18.412], [1.377, 5.966, 18.094], [8.303, 5.693, 18.102], [8.25, 0.833, 15.031], [10.125, 1.387, 18.23], [1.397, 0.086, 18.24], [3.112, 3.104, 19.857], [4.755, 0.262, 15.219], [2.246, 6.508, 14.42], [8.099, 6.611, 14.814], [8.877, 2.752, 18.546], [6.627, 7.006, 18.656], [9.759, 5.066, 13.86]]}, "structure_after_r2SCAN": {"cell_angstrom": [10.5, 10.5, 29.0], "elements": "O O Si O O O O O O Si Si Si Si O O Si O Si O O O Si Si O O Si O O Si O O O O Si O Si Si O O Si O O O O O O O O Si O O O Si O O O O Si Si Si Si O Si Si O O O O O Si O O Hf O O Hf O Hf Hf O O O Hf Hf O O Hf O Hf O Hf O O O Hf O Hf O O O O O Hf O O O O O O O O O O O O O O O O Hf O O Hf Hf O O O Hf O O Hf Hf O O O Hf O O Hf Hf O Hf Hf Hf Tl Tl O O O Tl Ti O O Tl Tl Tl O Ti O", "tags": "110010010100100011101110111010101001111001101001011001010110000100111010212121212121211122222212111112212222111211112111111211222211222212212122111111111111111", "positions_angstrom": [[0.442, 3.004, 12.513], [4.395, 8.522, 9.86], [0.344, 5.976, 6.178], [9.718, 9.804, 5.367], [4.929, 2.771, 10.91], [4.152, 6.838, 7.865], [7.251, 0.693, 5.251], [9.797, 4.848, 10.924], [0.529, 8.757, 7.486], [6.943, 10.229, 11.29], [0.458, 9.596, 8.858], [3.5, 6.407, 6.438], [5.746, 5.811, 11.571], [6.832, 5.11, 6.728], [0.654, 3.058, 7.91], [5.507, 4.121, 6.597], [6.809, 10.316, 9.703], [9.484, 8.843, 11.107], [8.017, 5.726, 9.102], [6.113, 8.684, 7.871], [1.628, 2.354, 10.258], [5.621, 3.64, 9.689], [8.64, 5.942, 10.58], [4.323, 5.068, 5.981], [0.177, 9.232, 12.104], [1.659, 9.658, 12.612], [5.151, 4.751, 12.637], [5.189, 3.599, 8.105], [0.428, 2.069, 9.205], [5.562, 2.706, 5.725], [7.367, 5.989, 11.613], [8.28, 10.356, 7.454], [7.471, 1.183, 11.681], [6.818, 10.139, 8.138], [4.544, 0.043, 5.335], [1.732, 2.297, 11.874], [4.59, 3.206, 12.486], [5.493, 9.821, 11.899], [9.526, 9.558, 9.671], [5.759, 1.071, 5.888], [3.595, 9.379, 7.485], [5.031, 7.208, 11.955], [7.171, 3.158, 9.839], [9.48, 6.137, 7.108], [2.959, 3.188, 12.432], [8.721, 3.647, 7.459], [3.735, 7.748, 5.476], [1.549, 8.949, 9.799], [0.486, 8.895, 5.851], [9.512, 2.108, 10.039], [9.516, 7.27, 10.77], [1.92, 6.02, 6.656], [4.563, 8.34, 8.289], [8.403, 3.324, 12.242], [1.916, 9.595, 5.407], [5.387, 5.211, 10.106], [0.292, 7.362, 5.282], [4.457, 8.647, 11.454], [8.164, 2.429, 10.904], [8.717, 0.44, 5.983], [3.476, 9.358, 5.857], [0.119, 4.393, 5.7], [10.071, 3.192, 6.694], [9.803, 4.164, 12.444], [9.642, 1.796, 5.981], [0.574, 0.648, 8.482], [3.0, 8.883, 12.061], [1.86, 0.765, 12.393], [5.034, 2.479, 13.845], [8.234, 5.179, 7.596], [8.035, 9.146, 11.782], [5.866, 0.78, 7.484], [7.074, 4.829, 21.903], [10.58, 4.29, 19.678], [5.325, 5.943, 21.612], [5.474, 3.297, 15.751], [7.072, 3.456, 23.375], [5.197, 3.323, 19.229], [1.826, 2.166, 23.003], [4.472, 2.401, 17.46], [3.576, 3.457, 23.374], [10.595, 7.132, 19.618], [8.825, 7.416, 22.999], [3.486, 0.674, 18.175], [1.827, 8.671, 21.416], [8.786, -0.694, 17.768], [8.676, 3.365, 19.277], [10.856, 0.074, 16.259], [3.573, 4.829, 21.901], [3.574, 8.706, 23.375], [10.575, -0.417, 21.899], [10.574, 3.459, 23.376], [3.575, 1.016, 23.43], [7.075, 6.266, 23.428], [1.779, 8.341, 19.406], [1.826, 3.42, 21.419], [10.474, 5.944, 18.015], [3.455, 7.347, 18.987], [5.366, -0.39, 17.944], [6.713, 1.538, 16.3], [5.646, 4.675, 17.691], [8.823, 3.421, 21.42], [8.825, 2.165, 23.003], [0.826, 7.528, 17.111], [10.575, 1.018, 23.427], [3.574, 6.265, 23.426], [5.325, 0.694, 21.613], [10.575, 6.269, 23.427], [3.248, 0.104, 16.162], [5.644, 7.151, 17.662], [7.075, 4.19, 15.254], [8.823, 8.67, 21.415], [8.614, 7.056, 17.828], [10.508, -0.703, 19.723], [7.116, -0.697, 19.752], [3.598, -0.729, 19.812], [8.824, 5.945, 21.612], [3.32, 7.492, 16.073], [7.063, 4.659, 19.775], [7.259, 0.637, 17.99], [7.008, 7.28, 19.702], [6.907, 2.161, 19.253], [1.904, 9.0, 16.069], [7.074, -0.42, 21.902], [3.964, 4.727, 15.695], [3.655, 4.652, 19.714], [10.574, 8.709, 23.369], [1.826, 7.416, 22.999], [5.324, 8.667, 21.418], [1.826, 0.697, 21.612], [8.774, 8.488, 19.303], [2.002, 3.475, 19.266], [5.326, 3.418, 21.417], [7.075, 1.016, 23.429], [7.075, 8.707, 23.374], [5.325, 7.413, 23.001], [1.651, 9.223, 14.145], [8.824, 0.697, 21.611], [3.574, -0.42, 21.903], [3.855, 5.989, 17.28], [1.824, 5.946, 21.61], [5.291, 8.506, 19.246], [10.574, 4.831, 21.903], [5.326, 2.165, 23.001], [1.836, 6.664, 10.048], [1.865, 2.125, 15.391], [1.488, 1.815, 18.186], [1.867, 4.991, 17.812], [8.773, 4.656, 17.792], [8.765, 2.596, 15.068], [10.568, 0.391, 17.95], [1.866, -0.729, 18.044], [3.575, 2.086, 19.704], [5.38, -0.668, 15.192], [2.586, 5.911, 13.999], [7.957, 6.309, 14.639], [9.219, 1.746, 18.23], [7.074, 6.026, 18.319], [9.856, 5.141, 13.668]]}, "run_times": ["melt and quench of 2 cells with the learned potential PET-MAD, 64 runs (159 atoms): 1,997 to 5,311 s each on 4 vCPUs (AMD EPYC, Intel Xeon).", "r²SCAN relaxation, 125 runs (159 atoms): 112 to 1,273 s each on 16 vCPUs (AMD EPYC, Intel Xeon).", "HSE06 single point, 4 runs (159 atoms): 459 to 720 s each on 16 vCPUs (AMD EPYC)."]}